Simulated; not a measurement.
{"series": "dissociative adsorption, as a guest atom changes (reaction: AsH₃(g) → AsH₂* + H*; crystal: Si; face: (001)-2×1; cover of the other sites: none; at the two atoms of one dimer (bare Si and bare Si))", "what_changes": "a guest atom", "about": "These values are gathered from the members' own records, and the series may have further members that aren't given here. A pair of members is compared in the methods that have both. The methods disagree on it if two put it in opposite orders, each by more than any stated margin, and it's otherwise too close to tell if one is within that margin. Signs are counted likewise. A percentage is null where the mean size is within the margin. Agreement between methods doesn't show that they're right.", "quantities": [{"quantity": "the barrier from the lowest earlier minimum on the surface to the saddle, in eV", "methods_and_checks": ["Plane-wave PAW DFT on slabs in the DFT code, with no zero-point terms. A learned potential proposed the structures, r²SCAN+rVV10 converged them, and any other method is a single point on those. This sort of step missed our check against measurements. Against 3 measured activation energies of hydrides' and HCl's sticking on Si(001) and Ge(001), with zero-point terms added and the lowest of our mechanisms for each, r²SCAN+rVV10 was off by 0.33 eV on average (98% of their mean size), and too low in each. On the same structures the error was 0.26 eV (77%) in HSE06-D3(BJ), 0.21 eV (62%) in rev-vdW-DF2, 0.19 eV (57%) in RPBE. An apparent activation energy of sticking is only a rough measure of the saddle's energy from the gas. RPBE has no dispersion term, so can put a state that dispersion binds, as it does a large adsorbed molecule, far too high. The methods' agreement is therefore also counted without it."], "members": [{"member": "none", "r²SCAN+rVV10": 0.58, "HSE06-D3(BJ)": 0.65, "rev-vdW-DF2": 0.56, "RPBE": 0.53}, {"member": "with one As atom in the nearest like top site that isn't bonded to the site", "note": "Its own record lists a doubt.", "r²SCAN+rVV10": 0.65, "HSE06-D3(BJ)": 0.7, "rev-vdW-DF2": 0.61, "RPBE": 0.58}, {"member": "with one As atom just under the site", "note": "Its own record lists a doubt. The program warned of one of its states in HSE06-D3(BJ) and RPBE.", "r²SCAN+rVV10": 0.64, "HSE06-D3(BJ)": 0.73, "rev-vdW-DF2": 0.63, "RPBE": 0.59}, {"member": "with one C atom in the nearest like top site that isn't bonded to the site", "r²SCAN+rVV10": 0.6, "HSE06-D3(BJ)": 0.67, "rev-vdW-DF2": 0.57, "RPBE": 0.54}, {"member": "with one C atom just under the site", "r²SCAN+rVV10": 0.49, "HSE06-D3(BJ)": 0.52, "rev-vdW-DF2": 0.47, "RPBE": 0.44}, {"member": "with one Ga atom in the nearest like top site that isn't bonded to the site", "r²SCAN+rVV10": 0.54, "HSE06-D3(BJ)": 0.6, "rev-vdW-DF2": 0.52, "RPBE": 0.5}, {"member": "with one Ga atom just under the site", "note": "Its own record lists a doubt. ", "r²SCAN+rVV10": 0.59, "HSE06-D3(BJ)": 0.69, "rev-vdW-DF2": 0.58, "RPBE": 0.53}, {"member": "with one Ge atom in the nearest like top site that isn't bonded to the site", "r²SCAN+rVV10": 0.58, "HSE06-D3(BJ)": 0.64, "rev-vdW-DF2": 0.55, "RPBE": 0.53}, {"member": "with one Ge atom just under the site", "r²SCAN+rVV10": 0.58, "HSE06-D3(BJ)": 0.65, "rev-vdW-DF2": 0.57, "RPBE": 0.54}, {"member": "with one P atom in the nearest like top site that isn't bonded to the site", "note": "Its own record lists a doubt.", "r²SCAN+rVV10": 0.64, "HSE06-D3(BJ)": 0.69, "rev-vdW-DF2": 0.6, "RPBE": 0.57}, {"member": "with one P atom just under the site", "note": "Its own record lists a doubt. The program warned of one of its states in HSE06-D3(BJ).", "r²SCAN+rVV10": 0.56, "HSE06-D3(BJ)": 0.58, "rev-vdW-DF2": 0.58, "RPBE": 0.58}, {"member": "with one Sb atom in the nearest like top site that isn't bonded to the site", "r²SCAN+rVV10": 0.54, "HSE06-D3(BJ)": 0.61, "rev-vdW-DF2": 0.52, "RPBE": 0.5}, {"member": "with one Sb atom just under the site", "note": "Its own record lists a doubt. The program warned of one of its states in HSE06-D3(BJ), rev-vdW-DF2 and RPBE.", "r²SCAN+rVV10": 0.69, "HSE06-D3(BJ)": 0.79, "rev-vdW-DF2": 0.66, "RPBE": 0.62}, {"member": "with one Sn atom in the nearest like top site that isn't bonded to the site", "note": "Its own record lists a doubt.", "r²SCAN+rVV10": 0.62, "HSE06-D3(BJ)": 0.68, "rev-vdW-DF2": 0.6, "RPBE": 0.59}, {"member": "with one Sn atom just under the site", "note": "Its own record lists a doubt.", "r²SCAN+rVV10": 0.61, "HSE06-D3(BJ)": 0.71, "rev-vdW-DF2": 0.6, "RPBE": 0.55}], "agreement": {"margin": 0.03, "all methods but RPBE": {"on_each_member's_sign": {"agree": 15, "disagree": 0}, "on_each_pair's_order": {"agree": 56, "disagree": 0, "too_close_to_tell": 49}}, "all methods": {"on_each_member's_sign": {"agree": 15, "disagree": 0}, "on_each_pair's_order": {"agree": 50, "disagree": 5, "too_close_to_tell": 50}}, "HSE06-D3(BJ) against r²SCAN+rVV10": {"on_each_member's_sign": {"agree": 15, "disagree": 0}, "on_each_pair's_order": {"agree": 64, "disagree": 0, "too_close_to_tell": 41}, "mean_difference": 0.0667, "mean_absolute_difference_as_percent_of_the_mean_size": 11.2, "mean_absolute_difference_in_changes_between_members_as_percent_of_their_mean_size": 47.1}, "rev-vdW-DF2 against r²SCAN+rVV10": {"on_each_member's_sign": {"agree": 15, "disagree": 0}, "on_each_pair's_order": {"agree": 58, "disagree": 0, "too_close_to_tell": 47}, "mean_difference": -0.0193, "mean_absolute_difference_as_percent_of_the_mean_size": 3.7, "mean_absolute_difference_in_changes_between_members_as_percent_of_their_mean_size": 27.3}, "RPBE against r²SCAN+rVV10": {"on_each_member's_sign": {"agree": 15, "disagree": 0}, "on_each_pair's_order": {"agree": 55, "disagree": 1, "too_close_to_tell": 49}, "mean_difference": -0.048, "mean_absolute_difference_as_percent_of_the_mean_size": 8.5, "mean_absolute_difference_in_changes_between_members_as_percent_of_their_mean_size": 38.3}}}, {"quantity": "the largest rise on the whole way from the reactants to the products, any desorption included, in eV", "methods_and_checks": ["Plane-wave PAW DFT on slabs in the DFT code, with no zero-point terms. A learned potential proposed the structures, r²SCAN+rVV10 converged them, and any other method is a single point on those. This sort of step missed our check against measurements. Against 3 measured activation energies of hydrides' and HCl's sticking on Si(001) and Ge(001), with zero-point terms added and the lowest of our mechanisms for each, r²SCAN+rVV10 was off by 0.33 eV on average (98% of their mean size), and too low in each. On the same structures the error was 0.26 eV (77%) in HSE06-D3(BJ), 0.21 eV (62%) in rev-vdW-DF2, 0.19 eV (57%) in RPBE. An apparent activation energy of sticking is only a rough measure of the saddle's energy from the gas. RPBE has no dispersion term, so can put a state that dispersion binds, as it does a large adsorbed molecule, far too high. The methods' agreement is therefore also counted without it."], "members": [{"member": "none", "r²SCAN+rVV10": 0.58, "HSE06-D3(BJ)": 0.65, "rev-vdW-DF2": 0.56, "RPBE": 0.53}, {"member": "with one As atom in the nearest like top site that isn't bonded to the site", "note": "Its own record lists a doubt.", "r²SCAN+rVV10": 0.65, "HSE06-D3(BJ)": 0.7, "rev-vdW-DF2": 0.61, "RPBE": 0.58}, {"member": "with one As atom just under the site", "note": "Its own record lists a doubt. The program warned of one of its states in HSE06-D3(BJ) and RPBE.", "r²SCAN+rVV10": 0.64, "HSE06-D3(BJ)": 0.73, "rev-vdW-DF2": 0.63, "RPBE": 0.59}, {"member": "with one C atom in the nearest like top site that isn't bonded to the site", "r²SCAN+rVV10": 0.6, "HSE06-D3(BJ)": 0.67, "rev-vdW-DF2": 0.57, "RPBE": 0.54}, {"member": "with one C atom just under the site", "r²SCAN+rVV10": 0.49, "HSE06-D3(BJ)": 0.52, "rev-vdW-DF2": 0.47, "RPBE": 0.44}, {"member": "with one Ga atom in the nearest like top site that isn't bonded to the site", "r²SCAN+rVV10": 0.54, "HSE06-D3(BJ)": 0.6, "rev-vdW-DF2": 0.52, "RPBE": 0.5}, {"member": "with one Ga atom just under the site", "note": "Its own record lists a doubt. ", "r²SCAN+rVV10": 0.59, "HSE06-D3(BJ)": 0.69, "rev-vdW-DF2": 0.58, "RPBE": 0.53}, {"member": "with one Ge atom in the nearest like top site that isn't bonded to the site", "r²SCAN+rVV10": 0.58, "HSE06-D3(BJ)": 0.64, "rev-vdW-DF2": 0.55, "RPBE": 0.53}, {"member": "with one Ge atom just under the site", "r²SCAN+rVV10": 0.58, "HSE06-D3(BJ)": 0.65, "rev-vdW-DF2": 0.57, "RPBE": 0.54}, {"member": "with one P atom in the nearest like top site that isn't bonded to the site", "note": "Its own record lists a doubt.", "r²SCAN+rVV10": 0.64, "HSE06-D3(BJ)": 0.69, "rev-vdW-DF2": 0.6, "RPBE": 0.57}, {"member": "with one P atom just under the site", "note": "Its own record lists a doubt. The program warned of one of its states in HSE06-D3(BJ).", "r²SCAN+rVV10": 0.56, "HSE06-D3(BJ)": 0.58, "rev-vdW-DF2": 0.58, "RPBE": 0.58}, {"member": "with one Sb atom in the nearest like top site that isn't bonded to the site", "r²SCAN+rVV10": 0.54, "HSE06-D3(BJ)": 0.61, "rev-vdW-DF2": 0.52, "RPBE": 0.5}, {"member": "with one Sb atom just under the site", "note": "Its own record lists a doubt. The program warned of one of its states in HSE06-D3(BJ), rev-vdW-DF2 and RPBE.", "r²SCAN+rVV10": 0.69, "HSE06-D3(BJ)": 0.79, "rev-vdW-DF2": 0.66, "RPBE": 0.62}, {"member": "with one Sn atom in the nearest like top site that isn't bonded to the site", "note": "Its own record lists a doubt.", "r²SCAN+rVV10": 0.62, "HSE06-D3(BJ)": 0.68, "rev-vdW-DF2": 0.6, "RPBE": 0.59}, {"member": "with one Sn atom just under the site", "note": "Its own record lists a doubt.", "r²SCAN+rVV10": 0.61, "HSE06-D3(BJ)": 0.71, "rev-vdW-DF2": 0.6, "RPBE": 0.55}], "agreement": {"margin": 0.03, "all methods but RPBE": {"on_each_member's_sign": {"agree": 15, "disagree": 0}, "on_each_pair's_order": {"agree": 56, "disagree": 0, "too_close_to_tell": 49}}, "all methods": {"on_each_member's_sign": {"agree": 15, "disagree": 0}, "on_each_pair's_order": {"agree": 50, "disagree": 5, "too_close_to_tell": 50}}, "HSE06-D3(BJ) against r²SCAN+rVV10": {"on_each_member's_sign": {"agree": 15, "disagree": 0}, "on_each_pair's_order": {"agree": 64, "disagree": 0, "too_close_to_tell": 41}, "mean_difference": 0.0667, "mean_absolute_difference_as_percent_of_the_mean_size": 11.2, "mean_absolute_difference_in_changes_between_members_as_percent_of_their_mean_size": 47.1}, "rev-vdW-DF2 against r²SCAN+rVV10": {"on_each_member's_sign": {"agree": 15, "disagree": 0}, "on_each_pair's_order": {"agree": 58, "disagree": 0, "too_close_to_tell": 47}, "mean_difference": -0.0193, "mean_absolute_difference_as_percent_of_the_mean_size": 3.7, "mean_absolute_difference_in_changes_between_members_as_percent_of_their_mean_size": 27.3}, "RPBE against r²SCAN+rVV10": {"on_each_member's_sign": {"agree": 15, "disagree": 0}, "on_each_pair's_order": {"agree": 55, "disagree": 1, "too_close_to_tell": 49}, "mean_difference": -0.048, "mean_absolute_difference_as_percent_of_the_mean_size": 8.5, "mean_absolute_difference_in_changes_between_members_as_percent_of_their_mean_size": 38.3}}}, {"quantity": "the saddle's energy from the gas, in eV", "methods_and_checks": ["Plane-wave PAW DFT on slabs in the DFT code, with no zero-point terms. A learned potential proposed the structures, r²SCAN+rVV10 converged them, and any other method is a single point on those. This sort of step missed our check against measurements. Against 3 measured activation energies of hydrides' and HCl's sticking on Si(001) and Ge(001), with zero-point terms added and the lowest of our mechanisms for each, r²SCAN+rVV10 was off by 0.33 eV on average (98% of their mean size), and too low in each. On the same structures the error was 0.26 eV (77%) in HSE06-D3(BJ), 0.21 eV (62%) in rev-vdW-DF2, 0.19 eV (57%) in RPBE. An apparent activation energy of sticking is only a rough measure of the saddle's energy from the gas. RPBE has no dispersion term, so can put a state that dispersion binds, as it does a large adsorbed molecule, far too high. The methods' agreement is therefore also counted without it."], "members": [{"member": "none", "r²SCAN+rVV10": -0.43, "HSE06-D3(BJ)": -0.55, "rev-vdW-DF2": -0.3, "RPBE": 0.1}, {"member": "with one As atom in the nearest like top site that isn't bonded to the site", "note": "Its own record lists a doubt.", "r²SCAN+rVV10": -0.38, "HSE06-D3(BJ)": -0.51, "rev-vdW-DF2": -0.26, "RPBE": 0.13}, {"member": "with one As atom just under the site", "note": "Its own record lists a doubt. The program warned of one of its states in HSE06-D3(BJ).", "r²SCAN+rVV10": -0.32, "HSE06-D3(BJ)": -0.41, "rev-vdW-DF2": -0.2, "RPBE": 0.21}, {"member": "with one C atom in the nearest like top site that isn't bonded to the site", "r²SCAN+rVV10": -0.39, "HSE06-D3(BJ)": -0.49, "rev-vdW-DF2": -0.26, "RPBE": 0.11}, {"member": "with one C atom just under the site", "r²SCAN+rVV10": -0.33, "HSE06-D3(BJ)": -0.52, "rev-vdW-DF2": -0.23, "RPBE": 0.19}, {"member": "with one Ga atom in the nearest like top site that isn't bonded to the site", "r²SCAN+rVV10": -0.34, "HSE06-D3(BJ)": -0.47, "rev-vdW-DF2": -0.22, "RPBE": 0.17}, {"member": "with one Ga atom just under the site", "note": "Its own record lists a doubt. ", "r²SCAN+rVV10": -0.4, "HSE06-D3(BJ)": -0.5, "rev-vdW-DF2": -0.26, "RPBE": 0.12}, {"member": "with one Ge atom in the nearest like top site that isn't bonded to the site", "r²SCAN+rVV10": -0.41, "HSE06-D3(BJ)": -0.53, "rev-vdW-DF2": -0.27, "RPBE": 0.14}, {"member": "with one Ge atom just under the site", "r²SCAN+rVV10": -0.45, "HSE06-D3(BJ)": -0.57, "rev-vdW-DF2": -0.31, "RPBE": 0.09}, {"member": "with one P atom in the nearest like top site that isn't bonded to the site", "note": "Its own record lists a doubt.", "r²SCAN+rVV10": -0.39, "HSE06-D3(BJ)": -0.52, "rev-vdW-DF2": -0.27, "RPBE": 0.12}, {"member": "with one P atom just under the site", "note": "Its own record lists a doubt. The program warned of one of its states in HSE06-D3(BJ).", "r²SCAN+rVV10": -0.44, "HSE06-D3(BJ)": -0.62, "rev-vdW-DF2": -0.26, "RPBE": 0.16}, {"member": "with one Sb atom in the nearest like top site that isn't bonded to the site", "r²SCAN+rVV10": -0.4, "HSE06-D3(BJ)": -0.54, "rev-vdW-DF2": -0.27, "RPBE": 0.14}, {"member": "with one Sb atom just under the site", "note": "Its own record lists a doubt. The program warned of one of its states in HSE06-D3(BJ), rev-vdW-DF2 and RPBE.", "r²SCAN+rVV10": -0.32, "HSE06-D3(BJ)": -0.41, "rev-vdW-DF2": -0.19, "RPBE": 0.22}, {"member": "with one Sn atom in the nearest like top site that isn't bonded to the site", "note": "Its own record lists a doubt.", "r²SCAN+rVV10": -0.38, "HSE06-D3(BJ)": -0.51, "rev-vdW-DF2": -0.24, "RPBE": 0.18}, {"member": "with one Sn atom just under the site", "note": "Its own record lists a doubt.", "r²SCAN+rVV10": -0.4, "HSE06-D3(BJ)": -0.5, "rev-vdW-DF2": -0.25, "RPBE": 0.13}], "agreement": {"margin": 0.03, "all methods but RPBE": {"on_each_member's_sign": {"agree": 15, "disagree": 0}, "on_each_pair's_order": {"agree": 40, "disagree": 2, "too_close_to_tell": 63}}, "all methods": {"on_each_member's_sign": {"agree": 0, "disagree": 15}, "on_each_pair's_order": {"agree": 31, "disagree": 5, "too_close_to_tell": 69}}, "HSE06-D3(BJ) against r²SCAN+rVV10": {"on_each_member's_sign": {"agree": 15, "disagree": 0}, "on_each_pair's_order": {"agree": 49, "disagree": 0, "too_close_to_tell": 56}, "mean_difference": -0.125, "mean_absolute_difference_as_percent_of_the_mean_size": 32.4, "mean_absolute_difference_in_changes_between_members_as_percent_of_their_mean_size": 66.7}, "rev-vdW-DF2 against r²SCAN+rVV10": {"on_each_member's_sign": {"agree": 15, "disagree": 0}, "on_each_pair's_order": {"agree": 47, "disagree": 0, "too_close_to_tell": 58}, "mean_difference": 0.133, "mean_absolute_difference_as_percent_of_the_mean_size": 34.4, "mean_absolute_difference_in_changes_between_members_as_percent_of_their_mean_size": 39.7}, "RPBE against r²SCAN+rVV10": {"on_each_member's_sign": {"agree": 0, "disagree": 15}, "on_each_pair's_order": {"agree": 43, "disagree": 3, "too_close_to_tell": 59}, "mean_difference": 0.533, "mean_absolute_difference_as_percent_of_the_mean_size": 138.2, "mean_absolute_difference_in_changes_between_members_as_percent_of_their_mean_size": 56.3}}}, {"quantity": "the adsorption energy, in eV", "methods_and_checks": ["Plane-wave PAW DFT on slabs in the DFT code, with no zero-point terms. A learned potential proposed the structures, r²SCAN+rVV10 converged them, and any other method is a single point on those. This sort of step missed our check against measurements. Against 3 measured activation energies of hydrides' and HCl's sticking on Si(001) and Ge(001), with zero-point terms added and the lowest of our mechanisms for each, r²SCAN+rVV10 was off by 0.33 eV on average (98% of their mean size), and too low in each. On the same structures the error was 0.26 eV (77%) in HSE06-D3(BJ), 0.21 eV (62%) in rev-vdW-DF2, 0.19 eV (57%) in RPBE. An apparent activation energy of sticking is only a rough measure of the saddle's energy from the gas. RPBE has no dispersion term, so can put a state that dispersion binds, as it does a large adsorbed molecule, far too high. The methods' agreement is therefore also counted without it."], "members": [{"member": "none", "r²SCAN+rVV10": -1.01, "HSE06-D3(BJ)": -1.2, "rev-vdW-DF2": -0.85, "RPBE": -0.43}, {"member": "with one As atom in the nearest like top site that isn't bonded to the site", "note": "Its own record lists a doubt.", "r²SCAN+rVV10": -1.03, "HSE06-D3(BJ)": -1.22, "rev-vdW-DF2": -0.87, "RPBE": -0.45}, {"member": "with one As atom just under the site", "note": "Its own record lists a doubt. The program warned of one of its states in HSE06-D3(BJ) and RPBE.", "r²SCAN+rVV10": -0.97, "HSE06-D3(BJ)": -1.14, "rev-vdW-DF2": -0.83, "RPBE": -0.38}, {"member": "with one C atom in the nearest like top site that isn't bonded to the site", "r²SCAN+rVV10": -0.98, "HSE06-D3(BJ)": -1.15, "rev-vdW-DF2": -0.83, "RPBE": -0.44}, {"member": "with one C atom just under the site", "r²SCAN+rVV10": -0.83, "HSE06-D3(BJ)": -1.05, "rev-vdW-DF2": -0.7, "RPBE": -0.25}, {"member": "with one Ga atom in the nearest like top site that isn't bonded to the site", "r²SCAN+rVV10": -0.88, "HSE06-D3(BJ)": -1.08, "rev-vdW-DF2": -0.74, "RPBE": -0.33}, {"member": "with one Ga atom just under the site", "note": "Its own record lists a doubt.", "r²SCAN+rVV10": -0.99, "HSE06-D3(BJ)": -1.2, "rev-vdW-DF2": -0.84, "RPBE": -0.41}, {"member": "with one Ge atom in the nearest like top site that isn't bonded to the site", "r²SCAN+rVV10": -0.99, "HSE06-D3(BJ)": -1.17, "rev-vdW-DF2": -0.83, "RPBE": -0.39}, {"member": "with one Ge atom just under the site", "r²SCAN+rVV10": -1.03, "HSE06-D3(BJ)": -1.22, "rev-vdW-DF2": -0.88, "RPBE": -0.45}, {"member": "with one P atom in the nearest like top site that isn't bonded to the site", "note": "Its own record lists a doubt.", "r²SCAN+rVV10": -1.03, "HSE06-D3(BJ)": -1.21, "rev-vdW-DF2": -0.87, "RPBE": -0.46}, {"member": "with one P atom just under the site", "note": "Its own record lists a doubt. The program warned of one of its states in HSE06-D3(BJ).", "r²SCAN+rVV10": -1.01, "HSE06-D3(BJ)": -1.2, "rev-vdW-DF2": -0.84, "RPBE": -0.42}, {"member": "with one Sb atom in the nearest like top site that isn't bonded to the site", "r²SCAN+rVV10": -0.94, "HSE06-D3(BJ)": -1.16, "rev-vdW-DF2": -0.79, "RPBE": -0.36}, {"member": "with one Sb atom just under the site", "note": "Its own record lists a doubt. The program warned of one of its states in HSE06-D3(BJ).", "r²SCAN+rVV10": -1.01, "HSE06-D3(BJ)": -1.2, "rev-vdW-DF2": -0.86, "RPBE": -0.4}, {"member": "with one Sn atom in the nearest like top site that isn't bonded to the site", "note": "Its own record lists a doubt.", "r²SCAN+rVV10": -1.0, "HSE06-D3(BJ)": -1.19, "rev-vdW-DF2": -0.84, "RPBE": -0.41}, {"member": "with one Sn atom just under the site", "note": "Its own record lists a doubt.", "r²SCAN+rVV10": -1.01, "HSE06-D3(BJ)": -1.21, "rev-vdW-DF2": -0.85, "RPBE": -0.42}], "agreement": {"margin": 0.03, "all methods but RPBE": {"on_each_member's_sign": {"agree": 15, "disagree": 0}, "on_each_pair's_order": {"agree": 43, "disagree": 0, "too_close_to_tell": 62}}, "all methods": {"on_each_member's_sign": {"agree": 15, "disagree": 0}, "on_each_pair's_order": {"agree": 39, "disagree": 1, "too_close_to_tell": 65}}, "HSE06-D3(BJ) against r²SCAN+rVV10": {"on_each_member's_sign": {"agree": 15, "disagree": 0}, "on_each_pair's_order": {"agree": 47, "disagree": 0, "too_close_to_tell": 58}, "mean_difference": -0.193, "mean_absolute_difference_as_percent_of_the_mean_size": 19.6, "mean_absolute_difference_in_changes_between_members_as_percent_of_their_mean_size": 29.7}, "rev-vdW-DF2 against r²SCAN+rVV10": {"on_each_member's_sign": {"agree": 15, "disagree": 0}, "on_each_pair's_order": {"agree": 48, "disagree": 0, "too_close_to_tell": 57}, "mean_difference": 0.153, "mean_absolute_difference_as_percent_of_the_mean_size": 15.6, "mean_absolute_difference_in_changes_between_members_as_percent_of_their_mean_size": 19.6}, "RPBE against r²SCAN+rVV10": {"on_each_member's_sign": {"agree": 15, "disagree": 0}, "on_each_pair's_order": {"agree": 48, "disagree": 0, "too_close_to_tell": 57}, "mean_difference": 0.581, "mean_absolute_difference_as_percent_of_the_mean_size": 59.2, "mean_absolute_difference_in_changes_between_members_as_percent_of_their_mean_size": 32.0}}}, {"quantity": "the reaction energy, in eV", "methods_and_checks": ["Plane-wave PAW DFT on slabs in the DFT code, with no zero-point terms. A learned potential proposed the structures, r²SCAN+rVV10 converged them, and any other method is a single point on those. This sort of step missed our check against measurements. Against 3 measured activation energies of hydrides' and HCl's sticking on Si(001) and Ge(001), with zero-point terms added and the lowest of our mechanisms for each, r²SCAN+rVV10 was off by 0.33 eV on average (98% of their mean size), and too low in each. On the same structures the error was 0.26 eV (77%) in HSE06-D3(BJ), 0.21 eV (62%) in rev-vdW-DF2, 0.19 eV (57%) in RPBE. An apparent activation energy of sticking is only a rough measure of the saddle's energy from the gas. RPBE has no dispersion term, so can put a state that dispersion binds, as it does a large adsorbed molecule, far too high. The methods' agreement is therefore also counted without it."], "members": [{"member": "none", "r²SCAN+rVV10": -2.53, "HSE06-D3(BJ)": -2.6, "rev-vdW-DF2": -2.29, "RPBE": -1.87}, {"member": "with one As atom in the nearest like top site that isn't bonded to the site", "note": "Its own record lists a doubt.", "r²SCAN+rVV10": -2.56, "HSE06-D3(BJ)": -2.65, "rev-vdW-DF2": -2.33, "RPBE": -1.94}, {"member": "with one As atom just under the site", "note": "Its own record lists a doubt. The program warned of one of its states in HSE06-D3(BJ).", "r²SCAN+rVV10": -2.59, "HSE06-D3(BJ)": -2.72, "rev-vdW-DF2": -2.29, "RPBE": -1.87}, {"member": "with one C atom in the nearest like top site that isn't bonded to the site", "r²SCAN+rVV10": -2.54, "HSE06-D3(BJ)": -2.6, "rev-vdW-DF2": -2.3, "RPBE": -1.93}, {"member": "with one C atom just under the site", "r²SCAN+rVV10": -2.67, "HSE06-D3(BJ)": -2.82, "rev-vdW-DF2": -2.45, "RPBE": -2.0}, {"member": "with one Ga atom in the nearest like top site that isn't bonded to the site", "r²SCAN+rVV10": -2.51, "HSE06-D3(BJ)": -2.6, "rev-vdW-DF2": -2.27, "RPBE": -1.89}, {"member": "with one Ga atom just under the site", "note": "Its own record lists a doubt.", "r²SCAN+rVV10": -2.46, "HSE06-D3(BJ)": -2.52, "rev-vdW-DF2": -2.2, "RPBE": -1.84}, {"member": "with one Ge atom in the nearest like top site that isn't bonded to the site", "r²SCAN+rVV10": -2.5, "HSE06-D3(BJ)": -2.58, "rev-vdW-DF2": -2.26, "RPBE": -1.84}, {"member": "with one Ge atom just under the site", "r²SCAN+rVV10": -2.55, "HSE06-D3(BJ)": -2.62, "rev-vdW-DF2": -2.29, "RPBE": -1.87}, {"member": "with one P atom in the nearest like top site that isn't bonded to the site", "note": "Its own record lists a doubt.", "r²SCAN+rVV10": -2.57, "HSE06-D3(BJ)": -2.66, "rev-vdW-DF2": -2.33, "RPBE": -1.94}, {"member": "with one P atom just under the site", "note": "Its own record lists a doubt. The program warned of one of its states in HSE06-D3(BJ).", "r²SCAN+rVV10": -2.6, "HSE06-D3(BJ)": -2.73, "rev-vdW-DF2": -2.3, "RPBE": -1.87}, {"member": "with one Sb atom in the nearest like top site that isn't bonded to the site", "r²SCAN+rVV10": -2.58, "HSE06-D3(BJ)": -2.67, "rev-vdW-DF2": -2.33, "RPBE": -1.91}, {"member": "with one Sb atom just under the site", "note": "Its own record lists a doubt. The program warned of one of its states in HSE06-D3(BJ).", "r²SCAN+rVV10": -2.49, "HSE06-D3(BJ)": -2.59, "rev-vdW-DF2": -2.17, "RPBE": -1.83}, {"member": "with one Sn atom in the nearest like top site that isn't bonded to the site", "note": "Its own record lists a doubt.", "r²SCAN+rVV10": -2.46, "HSE06-D3(BJ)": -2.55, "rev-vdW-DF2": -2.23, "RPBE": -1.8}, {"member": "with one Sn atom just under the site", "note": "Its own record lists a doubt.", "r²SCAN+rVV10": -2.49, "HSE06-D3(BJ)": -2.55, "rev-vdW-DF2": -2.23, "RPBE": -1.86}], "agreement": {"margin": 0.03, "all methods but RPBE": {"on_each_member's_sign": {"agree": 15, "disagree": 0}, "on_each_pair's_order": {"agree": 55, "disagree": 5, "too_close_to_tell": 45}}, "all methods": {"on_each_member's_sign": {"agree": 15, "disagree": 0}, "on_each_pair's_order": {"agree": 44, "disagree": 10, "too_close_to_tell": 51}}, "HSE06-D3(BJ) against r²SCAN+rVV10": {"on_each_member's_sign": {"agree": 15, "disagree": 0}, "on_each_pair's_order": {"agree": 67, "disagree": 0, "too_close_to_tell": 38}, "mean_difference": -0.0907, "mean_absolute_difference_as_percent_of_the_mean_size": 3.6, "mean_absolute_difference_in_changes_between_members_as_percent_of_their_mean_size": 45.7}, "rev-vdW-DF2 against r²SCAN+rVV10": {"on_each_member's_sign": {"agree": 15, "disagree": 0}, "on_each_pair's_order": {"agree": 59, "disagree": 0, "too_close_to_tell": 46}, "mean_difference": 0.255, "mean_absolute_difference_as_percent_of_the_mean_size": 10.1, "mean_absolute_difference_in_changes_between_members_as_percent_of_their_mean_size": 47.4}, "RPBE against r²SCAN+rVV10": {"on_each_member's_sign": {"agree": 15, "disagree": 0}, "on_each_pair's_order": {"agree": 49, "disagree": 3, "too_close_to_tell": 53}, "mean_difference": 0.656, "mean_absolute_difference_as_percent_of_the_mean_size": 25.8, "mean_absolute_difference_in_changes_between_members_as_percent_of_their_mean_size": 60.6}}}]}